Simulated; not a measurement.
{"material": "amorphous Al₅₀La₃₀Y₁₃Ti₇ oxide", "family": "amorphous high-κ oxides", "design": {"base": "Al", "second": "Ti", "second_percent": 7, "third": "La", "third_percent": 30, "fourth": "Y", "fourth_percent": 13, "nitrogen": 0}, "nominal_atomic_percent": {"Al": 19.72, "La": 11.83, "O": 60.55, "Ti": 2.76, "Y": 5.13}, "method": "The learned potential PET-MAD-S 1.6 cooled 6 melts of about 98 atoms (starting temperature 3400 to 3900 K) at 74 to 86 K/ps, with its pressure corrected to DFT's, to 45% of their starting temperature, and then to 300 K in a few ps. r²SCAN+rVV10 then relaxed each glass's atoms and volume at 0 K. Springs kept the hot anions from pairing. So fast a quench leaves more disorder than a real glass has, and the composition may really crystallise or unmix. VASP then calculated the cells in r²SCAN+rVV10 at one k-point, without spin. A cell counts as relaxed if no force is over 0.15 eV/Å. A learned potential proposes how the ions follow a strain or a field, and directions in which it slides are pinned. That can leave one cell's modulus a fifth too high. The moduli are Voigt's averages, an upper bound. Neighbours are counted within 1.32 times the cation's usual distance to its three nearest anions, and their means are over the cations. The mean bond length averages each kind of bond's median. The formation energy is from the elements' crystals and molecules, whose runs had their own cutoff and k-meshes, with no correction. The electrons' responses are plain r²SCAN's. The spectrum is of independent electrons on a finer mesh, with the empty bands raised by HSE06's shift. Tauc's line is fitted where α is 30,000 to 200,000 per cm, and no gap is given where it ends well below the cells' lowest transitions. The index is at 633 nm, from ε∞ in a finite field, with that spectrum's dispersion.", "check_against_measurements": {"summary": "Against measurements on dense films and bulk glasses of oxides and oxynitrides, this method's mean error, and its root-mean-square error in a change, were: density 1% low and 5% (45 cases); Young's modulus 18% low and 21% (29 cases); index 1% high and 3% (34 cases); dielectric constant κ 3% low and 37% (76 cases); Tauc gap 13% low and 23% (31 cases, and 1 with no value). Over amorphous materials of all sorts, they were 1% high and 2% for 50 bond lengths, and 1% high and 13% for 53 coordination numbers. No formation energy or thermal conductivity was compared.", "properties": {"density": {"bar": "met", "least_change_taken_as_resolved": "12%"}, "Young's modulus": {"bar": "missed, with an error in a change of 21% (23% among films), against a bar of 11% and 64% for predicting no change", "least_change_taken_as_resolved": "26%"}, "refractive index": {"bar": "missed, with an error in a change of 4.1% among films, against a bar of 3.5% and 19% for predicting no change", "least_change_taken_as_resolved": "7%"}, "dielectric constant κ": {"bar": "missed, with an error in a change of 37% (45% among films), against a bar of 15% and 90% for predicting no change", "least_change_taken_as_resolved": "57%"}, "Tauc gap": {"bar": "missed, with an error in a change of 23%, against a bar of 9% and 39% for predicting no change", "least_change_taken_as_resolved": "26%"}, "mean bond length": {"bar": "missed, with an error in a change of 2.7% among films, against a bar of 2% and 22% for predicting no change", "least_change_taken_as_resolved": "4%"}, "mean coordination number": {"bar": "missed, with an error in a change of 13% (15% among films), against a bar of 10% and 69% for predicting no change", "least_change_taken_as_resolved": "17%"}}}, "known_limit": "In the comparison with measurements, five of nine films with much La or Zr had a calculated κ of 1.6 to 1.8 times the measured one, though two of LaLuO₃ had a third too little. So a rise in κ that comes from adding either may not be real.", "density_g_per_cm3": {"mean": 4.607, "standard_error": 0.059, "cells": 6}, "youngs_modulus_gpa": {"mean": 99.67, "standard_error": 5.914, "cells": 6}, "refractive_index": {"mean": 1.878, "standard_error": 0.01, "cells": 4}, "static_dielectric_constant": {"mean": 15.924, "standard_error": 0.943, "cells": 4}, "tauc_gap_ev": {"mean": 4.601, "standard_error": 0.179, "cells": 4}, "mean_coordination": {"mean": 5.455, "standard_error": 0.087, "cells": 6}, "mean_bond_length_angstrom": {"mean": 2.161, "standard_error": 0.009, "cells": 6}, "formation_energy_ev_per_atom": {"mean": -3.494, "standard_error": 0.005, "cells": 6}, "reuss_lower_bound_on_youngs_modulus_gpa": 91.474, "neighbours": {"Al": {"O": {"number": 4.181, "median_distance_angstrom": 1.769}}, "La": {"O": {"number": 7.271, "median_distance_angstrom": 2.525}}, "O": {"Al": {"number": 1.355, "median_distance_angstrom": 1.769}, "La": {"number": 1.422, "median_distance_angstrom": 2.525}, "Ti": {"number": 0.249, "median_distance_angstrom": 1.923}, "Y": {"number": 0.525, "median_distance_angstrom": 2.296}}, "Ti": {"O": {"number": 5.235, "median_distance_angstrom": 1.923}}, "Y": {"O": {"number": 6.267, "median_distance_angstrom": 2.296}}}, "spectrum": {"note": "Near and below the gap it includes the defect states that so fast a quench leaves.", "photon_energy_ev": [3.6, 4.1, 4.6, 5.1, 5.6, 6.1, 6.6, 7.1, 7.6], "epsilon_2": [0.0, 0.0, 0.002, 0.109, 0.348, 0.754, 1.117, 1.873, 2.624]}, "notes_on_the_results": {"remarks": ["HSE06's highest filled and lowest empty levels at Γ, which may be a defect's, lie 4.70, 4.72, 4.50, 4.59 eV apart in the cells. It puts the six levels on each side of the gap 1.25 eV further apart, on average, than r²SCAN does.", "Tauc's line is fitted to the cells' mean r²SCAN spectrum of independent electrons, raised by that much, where α is 30,000 to 200,000 cm⁻¹. α first reaches 10,000 cm⁻¹ at 5.05 eV and 100,000 cm⁻¹ at 6.00 eV.", "The cells' own indices are 1.867, 1.876, 1.862, 1.907, and those cells' mean density is 4.546 g/cm³."]}, "run_times": ["melt and quench on the learned potential PET-MAD-S 1.6 (with VASP's single points, to correct its pressure), 6 runs (96 to 99 atoms): 6,142 to 7,224 s each on 4 vCPUs (AMD EPYC).", "r²SCAN+rVV10 relaxation in VASP, 6 runs (96 to 99 atoms): 430 to 1,306 s each on 16 vCPUs (AMD EPYC).", "r²SCAN response to a field in VASP, 4 runs (96 to 99 atoms): 1,350 to 2,498 s each on 16 vCPUs (AMD EPYC, Intel Xeon).", "r²SCAN+rVV10 force constants in VASP, 4 runs (96 to 99 atoms): 600 to 969 s each on 16 vCPUs (AMD EPYC).", "r²SCAN+rVV10 elastic constants in VASP, 6 runs (96 to 99 atoms): 941 to 1,394 s each on 16 vCPUs (AMD EPYC, Intel Xeon).", "HSE06 levels in VASP, 4 runs (96 to 99 atoms): 126 to 350 s each on 16 vCPUs (AMD EPYC, Intel Xeon).", "r²SCAN optical spectrum in VASP, 4 runs (96 to 99 atoms): 718 to 1,206 s each on 16 vCPUs (AMD EPYC, Intel Xeon).", "r²SCAN response to a field in VASP (again, by damped steps, as the Born charges had missed their sum rule) (96 atoms): 2,529 s on 16 vCPUs (AMD EPYC)."]}